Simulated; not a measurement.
{"formula": "TlPbDyBr6", "space_group": "P-31c", "property": "effective masses", "method": {"name": "r²SCAN+rVV10 without spin–orbit coupling or phonons, as the bare bands' conductivity masses, averaged over each edge's carriers at 300 K", "program": "Our DFT code and BoltzTraP2 26.3.1", "known_error": "Without spin–orbit coupling, masses in compounds of Tl, Pb, Bi, Po or At can be far off, and in our tests on two lead chalcogenides were about four times the measured ones or more."}, "notes": ["A carrier's mass is the harmonic mean over directions.", "The distance to the next band is the least at one k-point, among the states within 0.1 eV of the edge.", "Spin–orbit coupling on its heavy atoms can change the masses markedly.", "Real 4f levels, which are left out, can lie within the gap, and then take the place of a band edge.", "The remaining notes are on the crystal's structure and ground state.", "Dy is calculated as trivalent, with its 4f electrons held in the core, so their moment and levels are left out. Its PAW file is pslibrary's, regenerated with an added f projector that was set by agreement with VASP.", "The gap in r²SCAN+rVV10 is usually too narrow, but the 4f levels that are left out, above all Pr's and Tb's, can really lie inside a wide gap, and make the real one narrower still.", "With spin–orbit coupling a gap in r²SCAN+rVV10 is usually too narrow, so it needn't be nearer the real one than the gap without.", "The ground state's values with spin–orbit coupling are our DFT code's without it, plus the changes that VASP finds in r²SCAN, since our DFT code can't add it with our PAW files that hold 4f electrons in the core."], "caution": "The crystal's structure or ground state is in some doubt; see the notes after the results.", "values": {"electron_mass_mₑ": 1.5, "electron_masses_by_direction_mₑ": {"in the ab plane": 1.4, "along c": 1.6}, "electron_density_of_states_mass_mₑ": 2.7, "effective_density_of_conduction_states_at_300_K_per_cm3": 1.1e+20, "conduction_bottom_at": "Γ", "distance_to_the_next_conduction_band_eV": 0.0, "hole_mass_mₑ": 1.1, "hole_masses_by_direction_mₑ": {"in the ab plane": 0.95, "along c": 1.6}, "hole_density_of_states_mass_mₑ": 1.1, "effective_density_of_valence_states_at_300_K_per_cm3": 2.7e+19, "valence_top_at": "Γ", "distance_to_the_next_valence_band_eV": 0.07}, "structure": {"cell": {"a": 7.552, "c": 13.43}, "sites": [["Tl", "2b", 0, 0, 0], ["Pb", "2c", "1/3", "2/3", 0.25], ["Dy", "2d", "2/3", "1/3", 0.25], ["Br", "12i", 0.0225, 0.3784, 0.6284]], "relaxed_in": "r²SCAN+rVV10", "starting_structure": "a calculated one from the Alexandria database"}, "ground_state": {"method": "r²SCAN+rVV10", "program": "our DFT code", "energy_above_hull_meV_per_atom": 30, "magnetic_order_without_4f_moments": "none"}, "notes_on_the_results": {"notes": ["The remaining notes are on the crystal's structure and ground state.", "The ground state's band edges weren't searched for again with spin–orbit coupling, so its gap with that may be too wide."]}, "run_times": {"this_property": ["Our DFT code, r²SCAN+rVV10 single point with band energies, 6 runs (18 atoms, 18 k-points): from 9 s (bands at 12 k-points) to 73 s (bands at 320 k-points) on 16 vCPUs (Intel Xeon), summing to 3.8 min.", "BoltzTraP2, band interpolation and Boltzmann transport (18 atoms, 13 bands, 395 irreducible k-points): 8 s on 4 vCPUs (AMD EPYC).", "Together these used 61 vCPU-minutes."]}}